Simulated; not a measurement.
{"formula": "TiPd5Pt6", "space_group": "Immm", "property": "orbital make-up of the electronic states", "method": {"name": "r²SCAN, with Löwdin's projections of the states", "program": "our DFT code", "known_error": "In our tests on 61 crystals, our DFT code and VASP agreed within 0.05 eV on a centre and 1 point on a share nine times in ten, but another choice of orbitals often changes a share by 10 to 60% of itself, and typically moves a centre by 0.1 eV, or by 0.3 for an early metal's d and 0.7 for a metal's p."}, "notes": ["Our DFT code projects the states on free atoms' orbitals, made orthogonal by Löwdin's method, and our own script averages over energy, so counts and shares are approximate.", "A shell's centre is the mean energy of the middle 80% of its filled states, over all its element's atoms, and its marks are the means around their 10% and 90% points. Its count includes its share of the bonds, so a formally empty shell has one too.", "Energies are from the Fermi level, and states are counted down to −12 eV, or −17 for Ti 3d. A shell may have gaps between its marks, so its centre is a mean and needn't be a level. Weight in a distant band can pull a mark far out, and the centre too.", "Densities of states are of both spins, and are converged to about 5%, except beside narrow peaks and in dips. Those at the Fermi level are averaged over about 0.1 eV, so beside a steep edge they take in its tail.", "The rest of the states lies in shells that aren't named, such as most elements' outer s, or in no orbital, as between the atoms. Most metals' empty p shells aren't projected on, so their neighbours' counts and shares take in part of that weight.", "These states are calculated without spin–orbit coupling, which would split Pt 5d."], "values": {"filled_shells": {"Ti 3d": {"electrons_per_atom": 2.7, "centre_eV": -2.89, "lower_mark_eV": -5.6, "upper_mark_eV": -0.7}, "Pd 4d": {"electrons_per_atom": 9.2, "centre_eV": -2.84, "lower_mark_eV": -5.3, "upper_mark_eV": -0.6}, "Pt 5d": {"electrons_per_atom": 8.9, "centre_eV": -3.29, "lower_mark_eV": -5.6, "upper_mark_eV": -0.7}}, "states_at_the_fermi_level_per_eV_per_atom": 1.18, "mean_states_per_eV_per_atom_in_ranges_from_the_fermi_level": {"−1.5 to 0 eV": 1.33, "−0.3 to 0 eV": 1.34, "0 to 0.3 eV": 0.89, "0 to 1.5 eV": 0.56}, "shares_at_the_fermi_level_percent": {"Pt 5d": 49, "Pd 4d": 40, "Ti 3d": 3, "the rest": 8}, "states_at_the_fermi_level_per_eV_per_atom_of_its_element": {"Ti 3d": 0.39, "Pd 4d": 1.14, "Pt 5d": 1.17}}, "structure": {"cell": {"a": 3.889, "b": 7.902, "c": 11.737}, "sites": [["Ti", "2a", 0, 0, 0], ["Pd", "2d", 0.5, 0, 0.5], ["Pd", "4i", 0, 0, 0.3359], ["Pd", "4j", 0.5, 0, 0.1651], ["Pt", "4h", 0, 0.2591, 0.5], ["Pt", "8l", 0, 0.2457, 0.165]], "relaxed_in": "r²SCAN", "starting_structure": "a calculated one from the Alexandria database"}, "ground_state": {"method": "r²SCAN", "program": "our DFT code", "energy_above_hull_meV_per_atom": 4, "magnetic_order": "none"}, "notes_on_the_results": {"notes": ["Within 1.5 eV of the Fermi level the density of states, per eV and atom and averaged over about 0.1 eV, is highest (1.40) at −1.20 eV. Within 1.5 eV of the Fermi level it is lowest (0.34) at +0.95 eV."]}, "run_times": {"this_property": ["Our DFT code, r²SCAN single point with density of states (12 atoms, 10×10×10 k-mesh, 19×19×19 k-mesh for the density of states): 1.7 min on 16 vCPUs (AMD EPYC)."]}}